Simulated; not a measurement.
{"formula": "CeFe4P12", "space_group": "Im-3", "property": "point defect", "of": {"defect": "P vacancy"}, "method": {"name": "DD-RSH-CAM supercell at one k-point, with the atoms held where r²SCAN left them after a search in PBEsol, and corrected for its size", "program": "VASP 6.6.1, with our DFT code for the band gap and the permittivities, and pydefect 0.10.1 for the correction"}, "notes": ["The remaining notes are on the crystal's structure and ground state.", "r²SCAN leaves the 4f electron of trivalent Ce at the Fermi level, which can make an insulator a metal. A partly filled 4f shell has several states in r²SCAN, and a calculation can end in one that is up to 0.1 eV per atom above the lowest."], "caution": "Some of these results are doubtful; see the notes after them.", "structure": {"cell": {"a": 7.761}, "sites": [["Ce", "2a", 0, 0, 0], ["Fe", "8c", 0.25, 0.25, 0.25], ["P", "24g", 0, 0.151, 0.3513]], "relaxed_in": "r²SCAN", "starting_structure": "a calculated one from the Materials Project"}, "values": {"stable_charges": null, "transition_levels": null}, "ground_state": {"method": "r²SCAN", "program": "our DFT code", "energy_above_hull_meV_per_atom": 0, "magnetic_order": "none"}, "notes_on_the_results": {"notes": ["Charges from +3 to −3 were calculated, in a supercell of 68 atoms whose images lie 11.0 Å apart. There, at one mean-value k-point, away from Γ, VASP relaxed 24 defect structures with PBEsol, and then, with r²SCAN, the best at each charge that the defect held. A relaxation stops, often at its first step in the second functional, once it is predicted to gain under 4 meV more in the first or 8 meV in the second, and that gain is counted. One that runs out of steps may have up to 50 meV left. The size correction (after Kumagai and Oba) uses a static permittivity of 38.", "VASP then ran DD-RSH-CAM on three of the defect's structures and on the perfect cell, with the atoms held. Those are the states that were stable in r²SCAN or might become so, and the hybrid hasn't tested any other charge. The valence-band top is the perfect cell's highest level, moved by r²SCAN's step from its k-point to the true top, and the gap of 0.9 eV is DD-RSH-CAM's by our DFT code. DD-RSH-CAM's share of exact exchange falls from 100% at short range to 4% at long range, which is the inverse of the crystal's electronic permittivity, and is half way between at 0.3 Å. Where a band edge is made of d levels whose shell isn't full, DD-RSH-CAM's gap can be far too wide: by 1 to 3 eV in the monoxides from MnO to NiO (Liu et al., 2020, J. Phys.: Condens. Matter 32, 015502). In our tests it is 0.7 eV too wide in TiO₂, whose shell is empty, and in LiCoO₂, whose cobalt has no moment, it is 6.5 eV where HSE06 gives 4.2. Where a band edge is made of f levels, DD-RSH-CAM's gap can be far too wide. In our tests of CeO₂ and ThO₂, whose f shells are empty, it is 5.0 and 7.3 eV, where HSE06 gives 3.6 and 6.1.", "Its levels in DD-RSH-CAM aren't settled, since not every run finished soundly.", "Counting from the valence-band top, the study from r²SCAN's energies, in HSE06's gap of 1.2 eV, has (+2/+1) at 0.40 eV; (+1/−1) unsettled at 0.63 eV. That puts (+2/+1) 0.75 eV below HSE06's conduction-band bottom. Not all of that study's levels are settled.", "These further numbers aren't settled. DD-RSH-CAM has only a state at a charge of +1, and so no level.", "The remaining notes are on the crystal's structure and ground state.", "At its size, the gap in r²SCAN is typically 20 to 40% too narrow, by our tests, and can be under half the real one."], "on_the_method": {"known_error": "This sort of defect wasn't checked systematically, but donors' levels deeper than 0.1 eV were 0.4 eV from measured ones on average, and anion vacancies' 0.2 eV."}}, "run_times": {"this_property": ["Our DFT code, r²SCAN DFPT permittivity and Born charges with their ground state (17 atoms, 6×6×6 k-mesh, 8×8×8 k-mesh for the field's response in a reduced basis): 3.1 min on 16 vCPUs (Intel Xeon).", "Our DFT code, RPA@r²SCAN dielectric matrix at one q-point with its ground state (17 atoms, 2 k-points, 975 empty bands, 150 eV screening cutoff): 14 s on 16 vCPUs (AMD EPYC).", "Our DFT code, DD-RSH-CAM single point (17 atoms, 4×4×4 k-mesh): 27 s on 16 vCPUs (AMD EPYC).", "Our DFT code, DD-RSH-CAM's screened stand-in single point with band energies (17 atoms, 4×4×4 k-mesh, bands at 1 k-point): 36 s on 16 vCPUs (AMD EPYC).", "Our DFT code, r²SCAN single point (17 atoms, 4×4×4 k-mesh): 22 s on 4 vCPUs (Intel Xeon Platinum 8175M).", "Our DFT code, HSE06 single point with band energies (17 atoms, 4×4×4 k-mesh, bands at 1 k-point): 54 s on 16 vCPUs (Intel Xeon).", "Our DFT code, r²SCAN single point with band energies (17 atoms, 5×5×5 k-mesh, bands at 4 k-points): 10 s on 4 vCPUs (Intel Xeon).", "Our DFT code, r²SCAN DFPT Γ-point phonons, permittivity and Born charges with their ground state (17 atoms, 6×6×6 k-mesh, 8×8×8 k-mesh for the field's response in a reduced basis): 9.9 min on 16 vCPUs (AMD EPYC).", "pydefect, finite-size charge corrections, 31 runs: 2 to 4 s each on 4 vCPUs, summing to 82 s.", "Its runs, timed or not, include those on the perfect crystal, and the semilocal search for the defect's structures."]}}